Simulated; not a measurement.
{"material": "amorphous Hf₇₂Sr₂₈ oxynitride with 18% N", "nominal_atomic_percent": {"Hf": 27.93, "N": 11.02, "O": 50.19, "Sr": 10.86}, "how_its_cells_were_made": "The learned potential PET-MAD-S 1.6 cooled 6 melts of about 100 atoms (starting temperature 4500 K) at 99 K/ps, with its pressure corrected to DFT's, to 45% of their starting temperature, and then to 300 K in a few ps. VASP, in r²SCAN+rVV10 without spin, then relaxed each glass's atoms and volume at 0 K. Springs kept the hot anions from pairing. So fast a quench leaves more disorder than a real glass has, and the composition may really crystallise or unmix.", "cell": "Number 3 of 6. One cell's values scatter about the glass's.", "atoms_in_the_cell": {"Hf": 29, "N": 12, "O": 51, "Sr": 11}, "structure": {"method": "A learned potential's quench, last relaxed in r²SCAN+rVV10 by our DFT code.", "cubic_cell_side_angstrom": 11.338, "positions_angstrom": {"Hf": [[3.09, 9.84, 9.63], [6.06, 8.98, 0.7], [5.44, 4.5, 4.75], [1.04, 7.53, 4.38], [1.02, 10.3, 7.03], [10.8, 7.16, 7.05], [1.68, 4.42, 5.33], [7.43, 10.51, 3.27], [3.67, 6.81, 10.6], [3.75, 3.11, 2.41], [3.42, 6.46, 2.53], [9.42, 5.58, 9.41], [3.46, 7.17, 6.94], [0.07, 8.15, 10.1], [6.93, 2.29, 2.64], [4.56, 0.36, 1.11], [9.1, 10.97, 0.05], [6.47, 0.7, 9.45], [1.55, 4.97, 8.41], [6.41, 7.59, 5.78], [6.98, 1.77, 6.0], [9.25, 2.71, 0.34], [9.37, 8.01, 1.19], [9.56, 8.18, 4.4], [4.55, 9.0, 3.62], [0.61, 2.67, 2.84], [4.85, 10.42, 6.94], [3.49, 1.07, 4.78], [6.37, 3.73, 10.69]], "N": [[7.36, 0.96, 4.15], [0.14, 8.88, 5.64], [3.23, 5.99, 8.79], [2.03, 8.31, 10.53], [10.48, 9.47, 0.13], [5.52, 10.38, 2.27], [1.49, 6.32, 6.5], [4.94, 7.72, 1.87], [3.24, 9.16, 7.53], [0.25, 0.82, 2.6], [4.61, 4.88, 2.84], [4.41, 7.49, 5.06]], "O": [[6.95, 0.43, 7.5], [7.42, 3.83, 3.62], [6.84, 5.95, 4.79], [11.3, 3.44, 4.63], [8.1, 10.63, 9.74], [7.73, 2.15, 10.19], [8.54, 7.37, 2.91], [1.81, 5.73, 3.66], [10.25, 1.17, 10.77], [11.07, 8.09, 2.83], [8.64, 7.77, 6.17], [2.05, 0.48, 6.04], [7.57, 3.77, 0.97], [7.48, 4.99, 9.46], [1.43, 3.44, 7.05], [3.77, 4.64, 5.9], [8.85, 2.24, 6.32], [5.28, 2.33, 1.17], [5.92, 10.98, 11.1], [6.56, 9.07, 4.37], [5.19, 5.36, 10.81], [3.02, 11.0, 0.1], [5.25, 2.46, 9.52], [10.76, 0.1, 7.14], [5.52, 6.71, 7.38], [0.25, 6.21, 9.26], [5.12, 2.51, 3.98], [6.37, 9.2, 7.19], [10.19, 6.66, 11.29], [10.63, 6.47, 5.01], [2.54, 8.43, 3.22], [4.6, 11.17, 8.8], [2.48, 2.88, 4.08], [6.45, 3.65, 6.31], [1.71, 11.16, 8.95], [10.03, 5.16, 7.54], [2.67, 6.01, 0.8], [10.07, 3.88, 10.24], [9.34, 7.53, 8.78], [1.6, 3.43, 9.7], [8.07, 9.76, 1.44], [2.04, 3.12, 1.38], [9.16, 10.1, 4.23], [7.52, 7.61, 0.25], [10.53, 3.5, 1.63], [4.74, 1.24, 6.37], [8.3, 1.15, 1.47], [3.46, 0.92, 2.69], [0.11, 8.82, 8.23], [4.86, 8.51, 10.37], [4.18, 10.52, 4.92]], "Sr": [[3.0, 1.78, 8.15], [6.85, 5.89, 2.1], [9.04, 4.55, 5.3], [1.25, 1.37, 11.1], [10.41, 2.33, 8.17], [6.86, 7.61, 9.16], [10.25, 0.81, 4.82], [8.82, 9.98, 7.5], [1.14, 9.96, 1.81], [0.63, 4.91, 0.29], [5.15, 4.51, 8.06]]}}, "density": {"method": "The volume that VASP's r²SCAN+rVV10 gave after the learned potential's quench.", "known_error": "It was 4% from the measured density (root mean square) in 45 oxide glasses and dense films.", "g_per_cm3": 8.12}, "thermal_conductivity": {"method": "Calculated by the harmonic theory of Allen and Feldman, in r²SCAN+rVV10 without spin, by our plane-wave PAW DFT code. That relaxed the cell's atoms again at its volume, to 0.003 eV/Å, and found its force constants by perturbation theory, at 500 eV and Γ. They were interpolated to 4×4×4 wavevectors, with the long-ranged forces of the Born charges. A mode's diffusivity sums its couplings to the others by the heat flux, and we gave that sum's delta function a Gaussian's standard deviation of 0.96 meV, which is four spacings of the lower half of the modes. The modes have Bose–Einstein statistics, and the structure is frozen at every temperature. Anharmonicity, the long free paths of sound waves, any electrons' heat and a film's interfaces are left out.", "known_error": "It usually reads low, and it failed its check on films. For about 55 bulk oxide glasses at room temperature, it gave a median 0.8 of the measured value, and 0.65 to 1.1 for eight in ten. About a quarter of those were measured as diffusivities, which we multiplied by our own heat capacities. For 19 oxide and nitride films the median was 0.8 too, but that range was 0.5 to 1.6, and it predicted the changes between one laboratory's films no better than assuming none. In–Zn and In–Ga–Zn oxides read 0.45 to 0.75, and no oxide of Hf or Zr could be checked. Other temperatures are nearly unchecked, and the cold values can be much lower still, as Si₃N₄'s was at 100 K.", "at_300_k_w_per_m_k": 0.722, "along_x_y_and_z_at_300_k_w_per_m_k": [0.681, 0.739, 0.747], "by_temperature_w_per_m_k": {"100 K": 0.4, "150 K": 0.523, "200 K": 0.613, "250 K": 0.677, "300 K": 0.722, "400 K": 0.779, "500 K": 0.81, "600 K": 0.829}}, "dielectric_response": {"method": "Perturbation theory in r²SCAN+rVV10 by our DFT code, on a shifted 2×2×2 mesh, with the ions' part from the harmonic modes at Γ. One soft mode can dominate that part in a cell.", "known_error": "These weren't themselves checked against measurements. In 356 oxide cells both constants were a median 2% above those of a method in VASP, whose static constant erred by about 25% against measured oxides. That one was 1.6 to 1.8 times too high for five of nine films with much La or Zr, and only 0.4 to 0.6 of the four highest measured constants, those of Nb₂O₅, SrTa₂O₆, LaLuO₃ and a bismuth borate.", "electronic_dielectric_constant": 4.41, "static_dielectric_constant": 20.9, "mean_born_charges_e": {"Hf": 4.64, "N": -3.03, "O": -2.49, "Sr": 2.62}}, "run_times": ["r²SCAN+rVV10 relaxation, perturbation theory with a field and Allen–Feldman sums in our DFT code (103 atoms): 1,093 s on 16 vCPUs (AMD EPYC)."]}